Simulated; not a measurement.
{"material": "amorphous SiO₂/largely crystalline HfO₂ with an oxide layer of 50% Mg and 50% Po, at 10.9×10¹⁴ cations/cm²", "family": "thinner and thicker dipole layers between amorphous silica and largely crystalline hafnia", "design": {"dopant": "Mg", "codopant": "Po", "share": 50, "cations": 12}, "added_cations_1e14_per_cm2": {"Mg": 5.44, "Po": 5.44}, "method": "Learned potentials made this structure. NEP89 quenched the two films, and PET-MAD relaxed them, and then, with every mass set to 25 u, melted the middle of the stack at 5000 K, held it at 3200 K for 4.5 ps, cooled it to 1400 K in 9 ps and then to 100 K, and relaxed it. r²SCAN at 500 eV (PAW, Γ point, dipole correction) then relaxed it for up to 12 steps, towards 0.12 eV/Å. Atoms tagged 0 stayed where the potentials put them, and those tagged 2 moved as one body. The undoped stacks' and crystalline oxides' values were calculated beforehand in the DFT code, with the same PAW files. A threshold shift is the vacuum step of a blank, which is the same stack with a layer of HfO₂, less this stack's. The blank's layer has as many cations as this one. What HSE06 adds to the blank is taken from a blank with eight. No cell was tested for whether bonds still join the silica to the hafnia.", "check_against_measurements": "At this dose the method failed its check. With La, Al and Y, mean shifts from the blank were 0.37 V off, where predicting no shift gives 0.29, though the three came out in the measured order. From the stack with no layer, which wasn't the check's zero, they were 0.20 V off. The measured values were interpolated or scaled from other doses, and the other elements and quantities are unchecked at this one. Measured with Mg alone, in other stacks: −0.2 V (Ritzenthaler et al., ICICDT 2015) and −0.5 V (Sato et al., VLSI Symposium 2008), both at unknown doses. No measured shift was compared for Po.", "limits": "There is no silicon channel, gate metal or fixed charge, and the layer was put at the interface by hand. The potentials have no explicit long-range electrostatics. PET-MAD's energies favour large dipoles more than r²SCAN's do, so it probably exaggerates differences between layers. The slab's free faces can set its gap. The melt's height is fixed by an assumed volume for each oxide, which the added thickness mostly repeats.", "note": "This is one small glass. Its step scatters from glass to glass by 0.6 to 1.2 V, depending on the layer, so only the mean of many is a prediction. A state's shares are as the DFT code divides it among the atoms, and another division would give other shares.", "zero_of_the_shifts": "The blank only adds HfO₂ to HfO₂, which should shift nothing, yet its vacuum step lies 0.41 ± 0.05 V from that of the stack with no layer, for an unknown cause. So the zero of these shifts is unsure by about that much, and those from the blank were mostly more negative than the measured ones.", "threshold_shift_of_all_cells_V": {"mean": -0.661, "standard_error": 0.072, "cells": 127, "mean_from_the_stack_with_no_layer": -0.252}, "r2SCAN": {"vacuum_step_hafnia_less_silica_eV": 0.606, "slab_gap_eV": 2.41, "highest_filled_state_shares": {"Si": 0.0, "O": 0.95, "Hf": 0.05, "Mg": 0.0, "Po": 0.0}, "lowest_empty_state_shares": {"Si": 0.03, "O": 0.5, "Hf": 0.0, "Mg": 0.0, "Po": 0.47}, "threshold_shift_V": -2.059, "largest_force_left_eV_per_angstrom": 0.068, "dopants": {"Mg": {"effective_coordination_number": 4.38, "oxygen_bond_angstrom": 2.016, "share_of_its_oxygens_on_Si": 0.33, "share_of_its_oxygens_on_Hf": 0.57}, "Po": {"effective_coordination_number": 4.1, "oxygen_bond_angstrom": 2.107, "share_of_its_oxygens_on_Si": 0.52, "share_of_its_oxygens_on_Hf": 0.24}}, "Si_O_Si_bridges": 39, "oxygens_on_one_Si": 18, "O_O_bonds": 0}, "structure_from_the_learned_potentials": {"cell_angstrom": [10.5, 10.5, 30.0], "elements": "Si O O O O Si O Si O O O O O O O O Si O O O O Si Si O Si Si Si Si O O O O O O O O O Si O O O Si Si O O O Si O Si Si Si Si O O Si O O O O O O O Si Si O O Si Si O Si O O O O O O O Hf O O O O O O Hf Hf Hf Hf Hf Hf Hf O O Hf Hf Hf Hf Hf Hf Hf Hf Hf Hf O O O O O Hf O O O Hf O O Hf O O O O O O O O O O O O O Hf O O Hf O O O O O Hf O O O O O Mg O Po Po O O O O O O Mg O O O Mg Po O O O Po O O O O O Po Po Mg Mg Mg", "tags": "000001100110010111111111100010001000000110111110011101001001010011111110221112121112121112222121111112212212211121221112221222122211222211122112111111111111111111111111111111", "positions_angstrom": [[9.438, 1.567, 7.366], [3.667, 6.087, 7.525], [10.252, 8.343, 5.745], [7.912, 2.169, 7.518], [0.241, 3.894, 8.647], [9.147, 9.484, 11.799], [5.503, 2.026, 17.295], [0.986, 3.529, 7.273], [6.335, 0.138, 7.28], [7.289, 7.243, 9.71], [7.556, 9.69, 11.953], [3.45, 8.221, 9.048], [4.907, 9.695, 5.388], [5.419, 2.916, 11.625], [9.073, 8.654, 8.244], [0.656, 5.96, 12.926], [1.766, 5.672, 11.806], [7.822, 2.262, 10.884], [9.6, 4.442, 10.995], [7.28, 0.939, 18.815], [0.899, 9.937, 15.227], [1.788, 3.818, 17.089], [4.864, 1.998, 12.848], [8.783, 4.069, 13.52], [10.371, 5.083, 9.683], [6.342, 1.71, 7.635], [2.511, 9.424, 8.458], [1.383, 8.343, 5.949], [9.787, 9.295, 13.28], [2.467, 2.821, 7.396], [5.47, 8.047, 7.329], [5.261, 2.635, 6.819], [6.834, 5.922, 11.935], [9.355, 0.16, 6.585], [1.267, 4.969, 6.599], [10.402, 2.577, 6.51], [9.43, 6.233, 8.985], [3.481, 10.419, 5.8], [10.253, 1.352, 8.76], [1.748, 10.232, 9.629], [5.055, 6.409, 9.641], [2.72, 5.62, 6.279], [2.025, 2.708, 12.168], [6.668, 4.442, 9.804], [5.903, 1.962, 9.18], [3.777, 0.948, 19.01], [2.281, 9.179, 15.749], [7.583, 8.795, 6.0], [6.082, 9.27, 6.465], [6.46, 2.925, 10.366], [6.313, 9.603, 13.061], [8.809, 7.624, 9.441], [2.229, 6.995, 5.515], [10.003, 0.174, 11.066], [9.071, 9.065, 6.656], [2.196, 9.582, 5.23], [1.289, 2.041, 10.809], [1.453, 8.596, 7.555], [3.56, 4.339, 5.612], [5.178, 8.526, 12.433], [3.37, 10.364, 7.44], [9.447, 8.187, 10.846], [4.518, 7.212, 8.337], [3.714, 2.834, 6.299], [6.752, 9.163, 14.494], [5.079, 2.738, 14.273], [9.846, 10.171, 14.7], [6.46, 5.973, 10.349], [3.275, 1.752, 12.545], [0.591, 0.808, 10.016], [5.844, 7.564, 17.169], [3.457, 1.497, 5.369], [0.294, 9.86, 22.744], [3.798, 2.086, 22.952], [5.531, 5.994, 20.774], [8.92, 0.773, 20.78], [5.559, 8.695, 21.07], [7.297, 0.614, 24.332], [5.596, 3.46, 21.171], [7.292, 9.86, 22.745], [1.791, 8.203, 16.979], [9.073, 6.024, 20.902], [7.287, 6.15, 19.044], [5.544, 7.021, 24.763], [7.32, 4.843, 20.673], [3.796, 0.612, 24.331], [8.948, 2.294, 19.282], [7.294, 10.06, 20.624], [2.112, 7.557, 19.362], [2.045, 8.451, 23.228], [9.045, 3.204, 23.248], [9.043, 4.578, 24.717], [2.046, 1.764, 24.768], [8.963, 7.445, 19.426], [5.545, 8.451, 23.228], [0.24, 10.282, 20.644], [2.192, 2.237, 19.456], [5.491, 2.197, 19.446], [5.573, 7.487, 19.256], [3.796, 4.935, 20.621], [3.816, 10.079, 20.626], [7.294, 5.87, 24.342], [3.794, 5.871, 24.342], [9.036, 8.75, 21.103], [9.044, 7.02, 24.763], [5.543, 9.825, 24.695], [3.777, 6.297, 18.893], [2.043, 4.578, 24.717], [5.546, 3.203, 23.249], [8.022, 6.298, 14.741], [4.733, 5.957, 14.382], [2.101, 0.711, 20.891], [0.294, 5.87, 24.341], [3.923, 3.474, 19.267], [3.793, 4.611, 22.763], [0.296, 0.614, 24.331], [5.769, 4.975, 16.506], [7.317, 8.715, 19.142], [1.426, 4.134, 18.689], [0.294, 4.612, 22.762], [5.544, 4.579, 24.716], [7.295, 4.612, 22.762], [2.022, 8.712, 21.028], [0.295, 2.089, 22.952], [9.048, 9.823, 24.696], [2.044, 7.02, 24.761], [2.071, 6.042, 20.795], [3.795, 7.334, 22.946], [0.294, 7.334, 22.944], [9.045, 8.45, 23.228], [7.637, 3.291, 15.947], [9.084, 3.456, 21.085], [2.047, 3.203, 23.248], [9.046, 1.763, 24.77], [7.294, 7.334, 22.945], [7.297, 2.088, 22.954], [0.351, 6.484, 19.075], [5.581, 0.719, 20.829], [0.284, 4.866, 20.455], [5.548, 1.763, 24.77], [2.046, 9.825, 24.696], [1.959, 3.482, 21.104], [0.145, 9.037, 19.056], [3.79, 9.859, 22.743], [9.682, 2.885, 15.521], [3.837, 8.76, 19.13], [6.244, 4.523, 14.527], [9.432, 2.624, 12.184], [0.307, 1.495, 19.351], [9.356, 4.292, 18.7], [2.159, 2.246, 17.255], [2.506, 4.215, 11.826], [9.383, 1.204, 14.428], [3.462, 10.177, 15.978], [7.568, 7.969, 15.928], [7.064, 3.464, 19.14], [9.108, 7.192, 17.318], [2.783, 8.122, 14.521], [10.219, 5.55, 17.443], [3.184, 8.611, 12.591], [5.546, 0.538, 12.922], [3.012, 6.748, 11.929], [9.148, 1.819, 17.249], [4.188, 6.394, 16.324], [9.009, 9.495, 15.909], [1.182, 5.834, 10.279], [3.025, 4.634, 16.5], [0.434, 4.176, 16.254], [0.869, 2.764, 13.269], [7.278, 1.243, 16.586], [8.903, 6.085, 12.904], [3.763, 1.221, 16.962], [7.403, 4.671, 17.638], [10.359, 8.736, 17.12]]}, "structure_after_r2SCAN": {"cell_angstrom": [10.5, 10.5, 30.0], "elements": "Si O O O O Si O Si O O O O O O O O Si O O O O Si Si O Si Si Si Si O O O O O O O O O Si O O O Si Si O O O Si O Si Si Si Si O O Si O O O O O O O Si Si O O Si Si O Si O O O O O O O Hf O O O O O O Hf Hf Hf Hf Hf Hf Hf O O Hf Hf Hf Hf Hf Hf Hf Hf Hf Hf O O O O O Hf O O O Hf O O Hf O O O O O O O O O O O O O Hf O O Hf O O O O O Hf O O O O O Mg O Po Po O O O O O O Mg O O O Mg Po O O O Po O O O O O Po Po Mg Mg Mg", "tags": "000001100110010111111111100010001000000110111110011101001001010011111110221112121112121112222121111112212212211121221112221222122211222211122112111111111111111111111111111111", "positions_angstrom": [[9.438, 1.567, 7.366], [3.667, 6.087, 7.525], [10.252, 8.343, 5.745], [7.912, 2.169, 7.518], [0.241, 3.894, 8.647], [9.041, 9.518, 11.681], [5.342, 2.358, 16.958], [0.986, 3.529, 7.273], [6.335, 0.138, 7.28], [7.245, 7.231, 9.578], [7.462, 9.795, 11.688], [3.45, 8.221, 9.048], [4.907, 9.695, 5.388], [5.238, 3.032, 11.514], [9.073, 8.654, 8.244], [0.632, 6.059, 12.846], [1.769, 5.708, 11.773], [7.665, 2.294, 11.065], [9.582, 4.501, 10.948], [7.135, 1.321, 18.47], [0.723, 10.269, 14.965], [1.642, 4.182, 16.677], [4.781, 2.108, 12.784], [8.792, 4.084, 13.426], [10.381, 5.099, 9.669], [6.342, 1.71, 7.635], [2.511, 9.424, 8.458], [1.383, 8.343, 5.949], [9.607, 9.356, 13.18], [2.467, 2.821, 7.396], [5.47, 8.047, 7.329], [5.261, 2.635, 6.819], [6.882, 5.977, 11.845], [9.355, 0.16, 6.585], [1.267, 4.969, 6.599], [10.402, 2.577, 6.51], [9.43, 6.233, 8.985], [3.481, 10.419, 5.8], [10.253, 1.352, 8.76], [1.756, 10.23, 9.634], [5.026, 6.392, 9.633], [2.72, 5.62, 6.279], [1.995, 2.717, 12.15], [6.67, 4.436, 9.752], [5.91, 1.945, 9.178], [3.618, 1.335, 18.635], [2.141, 9.514, 15.417], [7.583, 8.795, 6.0], [6.082, 9.27, 6.465], [6.386, 2.95, 10.369], [6.234, 9.731, 12.824], [8.774, 7.605, 9.405], [2.229, 6.995, 5.515], [9.997, 0.164, 11.009], [9.071, 9.065, 6.656], [2.196, 9.582, 5.23], [1.287, 2.059, 10.768], [1.453, 8.596, 7.555], [3.56, 4.339, 5.612], [5.038, 8.799, 12.107], [3.37, 10.364, 7.44], [9.369, 8.171, 10.819], [4.518, 7.212, 8.337], [3.714, 2.834, 6.299], [6.708, 9.154, 14.186], [4.886, 2.942, 14.152], [9.662, 10.408, 14.47], [6.455, 5.971, 10.283], [3.22, 1.71, 12.472], [0.598, 0.818, 10.004], [5.714, 7.887, 16.829], [3.457, 1.497, 5.369], [0.162, 10.285, 22.364], [3.667, 2.512, 22.572], [5.392, 6.41, 20.401], [8.783, 1.186, 20.418], [5.44, 9.113, 20.682], [7.166, 1.039, 23.952], [5.443, 3.888, 20.778], [7.161, 10.285, 22.365], [1.678, 8.539, 16.646], [8.943, 6.419, 20.551], [7.174, 6.543, 18.696], [5.413, 7.446, 24.383], [7.187, 5.23, 20.31], [3.665, 1.038, 23.951], [8.82, 2.676, 18.922], [7.158, 10.465, 20.26], [1.973, 7.964, 19.018], [1.914, 8.876, 22.848], [8.914, 3.63, 22.868], [8.912, 5.004, 24.337], [1.915, 2.189, 24.388], [8.836, 7.835, 19.101], [5.414, 8.876, 22.848], [0.118, 10.706, 20.293], [2.045, 2.636, 19.075], [5.331, 2.601, 19.087], [5.456, 7.886, 18.929], [3.671, 5.321, 20.251], [3.675, 10.488, 20.257], [7.163, 6.296, 23.962], [3.663, 6.296, 23.962], [8.906, 9.165, 20.717], [8.913, 7.445, 24.383], [5.412, 10.25, 24.315], [3.662, 6.663, 18.468], [1.912, 5.004, 24.337], [5.415, 3.628, 22.869], [7.952, 6.336, 14.639], [4.664, 6.292, 14.128], [1.972, 1.143, 20.53], [0.163, 6.295, 23.961], [3.772, 3.873, 18.875], [3.662, 5.036, 22.383], [0.165, 1.039, 23.951], [5.604, 5.256, 16.282], [7.194, 9.115, 18.758], [1.291, 4.554, 18.261], [0.163, 5.037, 22.381], [5.413, 5.004, 24.336], [7.164, 5.038, 22.382], [1.893, 9.141, 20.657], [0.164, 2.514, 22.572], [8.917, 10.248, 24.316], [1.912, 7.445, 24.381], [1.968, 6.459, 20.421], [3.664, 7.76, 22.566], [0.163, 7.759, 22.564], [8.914, 8.875, 22.848], [7.465, 3.579, 15.692], [8.967, 3.866, 20.692], [1.916, 3.628, 22.868], [8.915, 2.188, 24.39], [7.163, 7.759, 22.565], [7.166, 2.514, 22.573], [0.218, 6.878, 18.742], [5.436, 1.131, 20.462], [0.161, 5.272, 20.121], [5.417, 2.188, 24.39], [1.915, 10.251, 24.316], [1.818, 3.906, 20.702], [0.065, 9.428, 18.717], [3.659, 10.284, 22.363], [9.494, 3.204, 15.3], [3.708, 9.134, 18.77], [6.041, 4.775, 14.335], [9.428, 2.646, 12.12], [0.174, 1.89, 18.975], [9.209, 4.666, 18.294], [2.0, 2.61, 16.856], [2.472, 4.232, 11.843], [9.154, 1.406, 14.034], [3.325, 10.519, 15.582], [7.458, 8.205, 15.756], [6.935, 3.833, 18.781], [9.018, 7.558, 16.973], [2.574, 8.446, 14.177], [10.14, 5.913, 17.117], [3.066, 8.704, 12.26], [5.62, 0.74, 12.861], [3.013, 6.786, 11.843], [9.022, 2.083, 16.898], [4.06, 6.728, 16.088], [8.814, 9.873, 15.712], [1.209, 5.836, 10.228], [2.849, 5.001, 16.025], [0.274, 4.54, 15.856], [0.83, 2.74, 13.232], [7.104, 1.566, 16.332], [8.898, 6.097, 12.87], [3.607, 1.579, 16.586], [7.338, 5.053, 17.308], [10.251, 9.118, 16.833]]}, "run_times": ["melt and quench of 2 cells with the learned potential PET-MAD, 64 runs (174 atoms): 2,159 to 5,844 s each on 4 vCPUs (AMD EPYC, Intel Xeon).", "r²SCAN relaxation, 128 runs (174 atoms): 508 to 2,954 s each on 16 vCPUs (AMD EPYC, Intel Xeon).", "HSE06 single point, 4 runs (174 atoms): 959 to 1,443 s each on 16 vCPUs (AMD EPYC)."]}